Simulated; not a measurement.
{"formula": "La5AgTe8", "space_group": "I-4", "property": "infrared spectrum", "method": {"name": "r²SCAN+rVV10, from the harmonic vibrations at Γ and the Born charges, with the response to a field in r²SCAN", "program": "dft", "known_error": "In our tests of r²SCAN on 200 measured infrared and Raman lines of 41 crystals, half of the frequencies were within 1.6% and nine in ten within 7%, soft ones worst, but no intensity was compared with a measurement."}, "notes": ["By symmetry, the optical modes are 9A, seen in Raman spectra alone; and 10B + 10E, seen in both Raman and infrared spectra.", "Only a few kinds of bond are examined in naming a mode's motion, so it may also stretch others.", "The lines are at their harmonic, transverse frequencies, and a negative one is imaginary. Stability away from Γ wasn't calculated. Intensities are areas, averaged over directions and for a mole of the formula as it's written. A relative one has the largest as 100, and is null where symmetry forbids the line. Brackets give the direction of the field that is absorbed. Only the main shares of the kinetic energy are given.", "The values leave out spin–orbit coupling.", "The remaining notes are on the crystal's structure and ground state.", "r²SCAN+rVV10 puts Cu's and Ag's filled d levels too high, so such a compound's gap is typically 0.6 to 1.1 eV too narrow, and can close.", "With spin–orbit coupling a gap in r²SCAN+rVV10 is usually too narrow, so it needn't be nearer the real one than the gap without."], "caution": "Some of these results are doubtful; see the notes after them.", "values": {"infrared_active_lines": 20, "strongest_line_cm-1": 105, "its_intensity_km_per_mol": 480, "total_intensity_km_per_mol": 3457, "highest_polar_longitudinal_frequency_cm-1": 165, "lines": [{"frequency_cm-1": -17, "symmetry": "B (∥ c)", "relative_intensity": 4, "raman_active": true, "kinetic_energy": "Ag 93%", "motion": "stretches Ag–Te"}, {"frequency_cm-1": 33, "symmetry": "E (⊥ c)", "relative_intensity": 8, "raman_active": true, "kinetic_energy": "Ag 85%", "motion": "stretches Ag–Te"}, {"frequency_cm-1": 57, "symmetry": "A", "relative_intensity": null, "raman_active": true, "kinetic_energy": "Te 66%, La 34%"}, {"frequency_cm-1": 59, "symmetry": "B (∥ c)", "relative_intensity": 0, "raman_active": true, "kinetic_energy": "Te 83%, La 16%"}, {"frequency_cm-1": 59, "symmetry": "E (⊥ c)", "relative_intensity": 32, "raman_active": true, "kinetic_energy": "Te 81%", "motion": "stretches Ag–Te and La–Te"}, {"frequency_cm-1": 67, "symmetry": "A", "relative_intensity": null, "raman_active": true, "kinetic_energy": "La 85%"}, {"frequency_cm-1": 70, "symmetry": "B (∥ c)", "relative_intensity": 1, "raman_active": true, "kinetic_energy": "La 58%, Te 42%"}, {"frequency_cm-1": 70, "symmetry": "E (⊥ c)", "relative_intensity": 13, "raman_active": true, "kinetic_energy": "Te 59%, La 40%"}, {"frequency_cm-1": 74, "symmetry": "E (⊥ c)", "relative_intensity": 17, "raman_active": true, "kinetic_energy": "Te 68%, La 32%"}, {"frequency_cm-1": 79, "symmetry": "A", "relative_intensity": null, "raman_active": true, "kinetic_energy": "Te 59%, La 41%"}, {"frequency_cm-1": 80, "symmetry": "B (∥ c)", "relative_intensity": 0, "raman_active": true, "kinetic_energy": "La 78%, Te 22%"}, {"frequency_cm-1": 84, "symmetry": "A", "relative_intensity": null, "raman_active": true, "kinetic_energy": "Te 92%"}, {"frequency_cm-1": 86, "symmetry": "B (∥ c)", "relative_intensity": 32, "raman_active": true, "kinetic_energy": "La 50%, Te 49%"}, {"frequency_cm-1": 88, "symmetry": "E (⊥ c)", "relative_intensity": 24, "raman_active": true, "kinetic_energy": "Te 55%, La 45%"}, {"frequency_cm-1": 98, "symmetry": "A", "relative_intensity": null, "raman_active": true, "kinetic_energy": "Te 80%, La 20%"}, {"frequency_cm-1": 105, "symmetry": "E (⊥ c)", "relative_intensity": 100, "raman_active": true, "kinetic_energy": "Te 66%, La 34%"}, {"frequency_cm-1": 112, "symmetry": "B (∥ c)", "relative_intensity": 72, "raman_active": true, "kinetic_energy": "Te 61%, La 39%", "motion": "stretches La–Te"}, {"frequency_cm-1": 116, "symmetry": "E (⊥ c)", "relative_intensity": 39, "raman_active": true, "kinetic_energy": "Te 67%, La 33%"}, {"frequency_cm-1": 117, "symmetry": "B (∥ c)", "relative_intensity": 32, "raman_active": true, "kinetic_energy": "Te 82%, La 18%"}, {"frequency_cm-1": 121, "symmetry": "A", "relative_intensity": null, "raman_active": true, "kinetic_energy": "Te 96%"}, {"frequency_cm-1": 122, "symmetry": "B (∥ c)", "relative_intensity": 3, "raman_active": true, "kinetic_energy": "Te 82%, La 18%", "motion": "stretches La–Te"}, {"frequency_cm-1": 123, "symmetry": "A", "relative_intensity": null, "raman_active": true, "kinetic_energy": "Te 65%, La 35%", "motion": "stretches La–Te"}, {"frequency_cm-1": 127, "symmetry": "E (⊥ c)", "relative_intensity": 89, "raman_active": true, "kinetic_energy": "La 64%, Te 36%", "motion": "stretches La–Te"}, {"frequency_cm-1": 130, "symmetry": "A", "relative_intensity": null, "raman_active": true, "kinetic_energy": "Te 94%", "motion": "stretches La–Te"}, {"frequency_cm-1": 131, "symmetry": "B (∥ c)", "relative_intensity": 47, "raman_active": true, "kinetic_energy": "Te 67%, La 33%", "motion": "stretches La–Te"}, {"frequency_cm-1": 133, "symmetry": "E (⊥ c)", "relative_intensity": 75, "raman_active": true, "kinetic_energy": "Te 61%, La 39%", "motion": "stretches La–Te"}, {"frequency_cm-1": 138, "symmetry": "A", "relative_intensity": null, "raman_active": true, "kinetic_energy": "La 66%, Te 34%", "motion": "stretches La–Te"}, {"frequency_cm-1": 138, "symmetry": "B (∥ c)", "relative_intensity": 41, "raman_active": true, "kinetic_energy": "Te 52%, La 48%", "motion": "stretches La–Te"}, {"frequency_cm-1": 140, "symmetry": "E (⊥ c)", "relative_intensity": 92, "raman_active": true, "kinetic_energy": "La 59%, Te 41%", "motion": "stretches La–Te"}]}, "structure": {"cell": {"a": 9.544, "c": 9.797}, "sites": [["Ag", "2a", 0, 0, 0], ["La", "2c", 0, 0.5, 0.25], ["La", "8g", 0.1267, 0.2518, 0.6318], ["Te", "8g", 0.0682, 0.313, 0.9571], ["Te", "8g", 0.0784, 0.1796, 0.3136]], "relaxed_in": "r²SCAN+rVV10", "starting_structure": "a calculated one from the Alexandria database"}, "ground_state": {"method": "r²SCAN+rVV10", "program": "dft", "energy_above_hull_meV_per_atom": 35, "magnetic_order": "none"}, "notes_on_the_results": {"notes": ["The second strongest line, at 140 cm⁻¹, is 92% as strong as the strongest, so a small error could make them change places.", "The Born charges, as means over directions and each element's atoms, are 1.75 for Ag, 4.19 for La and −2.84 for Te. A line's dipole needn't follow from the mean Born charges, since their principal values run from 1.34 to 1.95 for Ag and from −3.47 to −2.15 for Te.", "The lowest vibration at Γ, at 17i cm⁻¹, is too near zero to tell whether the crystal would distort."]}, "run_times": {"this_property": ["r²SCAN+rVV10 finite-difference Γ-point phonons with their ground state, 2 runs (14 atoms): 6.1 min (4×4×4 k-mesh) and 13 min (192 k-points) on 16 vCPUs (Intel Xeon).", "r²SCAN DFPT permittivity and Born charges with their ground state (14 atoms, 4×4×4 k-mesh, further k-points of its own for the field's response): 50 s on 16 vCPUs (Intel Xeon).", "Together these used 5.2 vCPU-hours."]}}